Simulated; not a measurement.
{"formula": "W3O6(P2O7)", "space_group": "P2_1/m", "property": "relaxed structure and formation energy", "method": {"name": "r²SCAN+U (U = 3 eV on W)", "program": "dft", "known_error": "On oxides and halides with a U in our tests, it missed measured formation enthalpies by 0.03 eV per atom and volumes by 1% on average. Its competing phases and elements may have used any of our builds. Put on one zero, their energies agreed within 0.13 meV per atom in nine of ten, but about one magnetic run in fifty ended in another state."}, "notes": ["A learned potential took the relaxation's first steps, and DFT finished it. No distortion of lower symmetry was looked for, except any that an order of spins or orbitals brings, so the crystal may be unstable against one.", "The values with spin–orbit coupling rest on a further run, with no atom moved and the spins started along c. All the others leave it out.", "The hull is built from a list of measured and predicted phases of these elements, in the same method. Most of those were relaxed by a learned potential and then loosely by DFT, which in a few left the potential's cell as it was.", "The energies of the metals with a U, and of O₂, F₂ and Cl₂, each have a shift that is fitted to measured formation enthalpies.", "The states at the Fermi level are averaged over about 0.1 eV.", "A label such as W1 counts that element's sites, in the structure's order.", "The formation energy is relative to W's fitted energy, black P (measured enthalpies usually start from red P or else from white P, which lies higher) and O₂'s fitted energy.", "The formation energy isn't corrected for spin–orbit coupling.", "The magnetic orders were compared without spin–orbit coupling, which is strong on W, and can change which is lowest.", "r²SCAN+U can choose the wrong magnetic order, or give one to a crystal that really has none.", "With a U, an order of the d orbitals can distort a crystal far more than it really does."], "caution": "Some of these results are doubtful; see the notes after them.", "structure": {"cell": {"a": 12.047, "b": 5.342, "c": 15.583, "beta": 90.1}, "sites": [["W", "2e", 0.0843, 0.25, 0.3661], ["W", "2e", 0.131, 0.25, 0.6041], ["W", "2e", 0.2013, 0.25, 0.8389], ["W", "2e", 0.585, 0.25, 0.1405], ["W", "2e", 0.6279, 0.25, 0.9009], ["W", "2e", 0.7023, 0.25, 0.6617], ["P", "2e", 0.2024, 0.25, 0.0635], ["P", "2e", 0.4815, 0.25, 0.3521], ["P", "2e", 0.7014, 0.25, 0.4378], ["P", "2e", 0.9836, 0.25, 0.1532], ["O", "2e", 0.0423, 0.25, 0.2391], ["O", "2e", 0.0727, 0.25, 0.0783], ["O", "2e", 0.1264, 0.25, 0.4821], ["O", "2e", 0.1574, 0.25, 0.7264], ["O", "2e", 0.2164, 0.25, 0.9675], ["O", "2e", 0.5431, 0.25, 0.2688], ["O", "2e", 0.5706, 0.25, 0.4283], ["O", "2e", 0.6265, 0.25, 0.0164], ["O", "2e", 0.6613, 0.25, 0.7709], ["O", "2e", 0.7235, 0.25, 0.5328], ["O", "4f", 0.0255, 0.0008, 0.6132], ["O", "4f", 0.082, 0.5132, 0.8622], ["O", "4f", 0.1938, 0.5017, 0.3345], ["O", "4f", 0.2475, 0.0126, 0.1038], ["O", "4f", 0.2548, 0.5129, 0.6038], ["O", "4f", 0.3032, 0.0039, 0.8336], ["O", "4f", 0.4145, 0.0134, 0.3673], ["O", "4f", 0.4733, 0.5037, 0.1159]], "relaxed_in": "r²SCAN+U (U = 3 eV on W)", "before_relaxation": {"source": "a measured one from the Crystallography Open Database", "space_group": "Pnma", "cell": {"a": 11.987, "b": 5.32, "c": 15.55}, "sites": [["W", "4c", 0.0827, 0.25, 0.1354], ["W", "4c", 0.1319, 0.25, 0.8981], ["W", "4c", 0.2029, 0.25, 0.6624], ["P", "4c", 0.1997, 0.25, 0.4382], ["P", "4c", 0.4824, 0.25, 0.1532], ["O", "4c", 0.0444, 0.25, 0.2611], ["O", "4c", 0.0695, 0.25, 0.423], ["O", "4c", 0.1225, 0.25, 0.018], ["O", "4c", 0.1645, 0.25, 0.7735], ["O", "4c", 0.2169, 0.25, 0.5334], ["O", "8d", 0.0265, 0.0024, 0.8831], ["O", "8d", 0.0842, 0.5107, 0.6387], ["O", "8d", 0.1932, 0.5024, 0.1647], ["O", "8d", 0.2456, 0.0151, 0.3984]]}}, "values": {"formation_energy_eV_per_atom": -2.296, "energy_above_hull_meV_per_atom": 11, "band_gap_eV": 0.0, "states_at_fermi_level_per_eV_per_atom": 0.02, "unenhanced_sommerfeld_coefficient_mJ_per_K2_per_mol_of_atoms": 0.05, "density_g_per_cm3": 5.44, "volume_Å3_per_atom": 13.93, "magnetic_order": "ferrimagnetic", "kind_of_order_is_decided_in_this_method": false, "net_moment_μB_per_formula_unit": 0.84, "band_gap_with_spin_orbit_eV": 0.0, "states_at_fermi_level_with_spin_orbit_per_eV_per_atom": 0.04, "dimensions_of_bonding": 3, "is_polar": false, "nearest_neighbours_Å": {"P–O": 1.5, "W–O": 1.77}, "neighbours": {"W1, W2, W3 and W6": "6 O at 1.77 to 2.05 Å [WO₆ octahedron, uneven bonds, angles 82 to 99°]", "W4": "6 O (4 at 1.95, 1 at 2.00 and 1 at 2.06 Å) [WO₆ octahedron]", "W5": "6 O (3 at 1.80 to 1.81 and 3 at 2.06 to 2.07 Å) [WO₆ octahedron, uneven bonds, angles 80 to 98°]", "P1, P2, P3 and P4": "4 O at 1.50 to 1.60 Å", "O1, O5, O6, O10, O12, O14, O15 and O17": "1 P at 1.50 to 1.52 Å and 1 W at 2.01 to 2.06 Å (P–O–W 145 to 168°)", "O2 and O7": "2 P at 1.58 to 1.60 Å (137 to 141° apart)", "O3, O4, O8, O11, O13, O16 and O18": "2 W at 1.80 to 2.00 Å (163 to 176° apart)", "O9": "2 W at 1.77 and 2.07 Å (175° apart)"}, "shortest_distances_of_other_pairs_Å": {"W–W": 3.72}, "lowest_mixture_of_other_formulas": [{"formula": "W2O4(PO4)", "space_group": "P2_12_12_1", "share_of_atoms": 0.611, "formation_energy_eV_per_atom": -2.293, "structure_is_from": "the Materials Project"}, {"formula": "WO(PO4)", "space_group": "P2_12_12_1", "share_of_atoms": 0.389, "formation_energy_eV_per_atom": -2.329, "structure_is_from": "the Materials Project"}], "energy_above_that_mixture_meV_per_atom": 11}, "measured": ["Measured at an unlisted temperature, in space group Pnma: a = 11.987 Å, b = 5.320 Å and c = 15.550 Å (Domenges et al., Acta Crystallographica B, 1982; COD 1001158). The relaxed volume is 1.1% larger. The relaxed crystal is less symmetric than the measured one: its cell's shape differs by strains of up to 0.2%, and its atoms are displaced by up to 0.12 Å.", "Measured on P2W3O13 (Pnma): volume 13.77 Å³/atom (diffraction)."], "notes_on_the_results": {"notes": ["The crystal's relaxation began in space group Pnma with 72 atoms in the primitive cell, and didn't keep that symmetry.", "Through their 6 O, W1 and W4 each share corners with 5 W (W–O–W 163 to 176°) and 1 P. Through their 6 O, W2 and W5 each share corners with 4 W (W–O–W 166 to 176°) and 2 P. Through their 6 O, W3 and W6 each share corners with 3 W (W–O–W 163 to 175°) and 3 P. Through its 4 O, each P shares corners with 3 W and 1 P (P–O–P 137 to 141°).", "Another structure of this formula, a measured one (COD 1001158) in space group Pnma, lies 2 meV per atom above the crystal, which counts as a tie, and has nearly the same volume.", "The magnetic order is undecided, since the lowest states are too close to rank with confidence.", "Against the structure on which the magnetic orders were first compared, the lowest one's relaxation shifts atoms by up to 0.14 Å.", "Occupations of the d shells' natural orbitals, out of 1 for each spin, with U = 3 eV on W: W4, majority 0.82, 0.81, 0.45, 0.34, 0.30 and minority 0.31, 0.29, 0.18, 0.17 × 2; W1, majority 0.60, 0.53, 0.51, 0.35 × 2 and minority 0.34, 0.33, 0.23, 0.22 × 2; W5, majority 0.40 × 2, 0.39, 0.36 × 2 and minority 0.38 × 2, 0.35, 0.34, 0.27; W2, majority 0.53, 0.51, 0.46, 0.36, 0.35 and minority 0.35 × 2, 0.25 × 2, 0.24. Other sites are left out.", "The electrons with a U may settle in several states, and this is the lowest that a search found in this cell. The orbitals with a U have less symmetry than the starting structure, and the atoms were free to follow.", "Its Fermi level lies about 1.5 eV above a gap of about 1.0 eV, with 8 electrons between them for every 72 atoms.", "The crystal comes out as a metal with its U, which suits insulators: a U favours moments, and an order of charges or orbitals that would open a gap can be missed."]}, "run_times": {"relaxation_and_ground_state": ["The learned potential PET-MAD, first guess at the structure, which DFT may not use (72 atoms): 22 s on 4 vCPUs (AMD EPYC).", "r²SCAN+U single point, 66 runs: from 28 s (72 atoms, 12 k-points, spin-polarised) to 19 min (72 atoms, 96 k-points, spin-polarised) on 16 vCPUs, summing to 2.9 h.", "r²SCAN+U single point, 2 runs (72 atoms, 36 k-points, spin-polarised, light settings): 67 s to 1.9 min each on 32 vCPUs.", "r²SCAN+U search for the lowest filling of the orbitals, 3 runs (72 atoms, 4 k-points, spin-polarised, light settings): 62 s to 11 min each on 16 vCPUs (AMD EPYC), summing to 18 min.", "r²SCAN+U relaxation, with its SCF unconverged (72 atoms, 48 k-points, spin-polarised, 1 step): 15 min on 16 vCPUs (AMD EPYC).", "r²SCAN+U relaxation (72 atoms, 48 k-points, spin-polarised, 9 steps): 66 min on 32 vCPUs (AMD EPYC).", "r²SCAN+U relaxation, 2 runs (72 atoms, spin-polarised): 37 min (48 k-points, 13 steps) and 95 min (40 k-points, 16 steps) on 16 vCPUs (AMD EPYC).", "r²SCAN+U single point, 15 runs (72 atoms, spin-polarised): from 1.9 min (12 k-points) to 15 min (36 k-points, light settings) on 16 vCPUs (AMD EPYC), summing to 93 min.", "r²SCAN+U single point, 7 runs (spin-polarised, light settings): from 5.0 min (144 atoms, 16 k-points) to 15 min (72 atoms, 36 k-points) on 32 vCPUs (AMD EPYC), summing to 67 min.", "r²SCAN+U single point, with its SCF unconverged, 7 runs (72 atoms, 36 k-points, spin-polarised, light settings): 7.7 to 20 min each on 16 vCPUs (AMD EPYC), summing to 85 min.", "r²SCAN+U relaxation, 10 runs (72 atoms): from 2.0 min (40 k-points, 9 steps) to 35 min (96 k-points, spin-polarised, 14 steps) on 16 vCPUs (AMD EPYC), summing to 2.4 h.", "r²SCAN+U single point with band energies (72 atoms, 96 k-points, bands at 98 k-points, spin-polarised): 9.0 min on 16 vCPUs (AMD EPYC).", "r²SCAN+U single point with density of states (72 atoms, 24 k-points, 192-point k-mesh for the density of states, spin-polarised): 6.3 min on 16 vCPUs (AMD EPYC).", "r²SCAN+U+SOC single point with density of states (72 atoms, 24 k-points, 192-point k-mesh for the density of states): 32 min on 16 vCPUs (AMD EPYC).", "Together these used 261 vCPU-hours."]}}